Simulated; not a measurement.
{"formula": "PaPuGa6", "space_group": "P-6m2", "property": "orbital make-up of the electronic states", "method": {"name": "r²SCAN, with Löwdin's projections of the states", "program": "our DFT code", "known_error": "In our tests on 61 crystals, our DFT code and VASP agreed within 0.05 eV on a centre and 1 point on a share nine times in ten, but another choice of orbitals often changes a share by 10 to 60% of itself, and typically moves a centre by 0.1 eV, or by 0.3 for an early metal's d and 0.7 for a metal's p."}, "notes": ["Our DFT code projects the states on free atoms' orbitals, made orthogonal by Löwdin's method, and our own script averages over energy, so counts and shares are approximate.", "A shell's centre is the mean energy of the middle 80% of its filled states, over all its element's atoms, and its marks are the means around their 10% and 90% points. Its count includes its share of the bonds, so a formally empty shell has one too.", "Energies are from the Fermi level, and states are counted down to −12 eV, or −17 for Pa 6d, Pu 6d, Ga 4s and Ga 4p. A shell may have gaps between its marks, so its centre is a mean and needn't be a level. Weight in a distant band can pull a mark far out, and the centre too.", "In reality the 5f states of Pa and Pu are much changed by spin–orbit coupling and by correlation, which are left out, so their figures are only a rough guide.", "Densities of states are of both spins, and are converged to about 5%, except beside narrow peaks and in dips. Those at the Fermi level are averaged over about 0.1 eV, so beside a steep edge they take in its tail.", "The rest of the states lies in shells that aren't named, such as most elements' outer s, or in no orbital, as between the atoms. Most metals' empty p shells aren't projected on, so their neighbours' counts and shares take in part of that weight.", "The d shells of Pa and Pu are wide enough to take in part of the neighbours' states, so their weight in the filled states and at the Fermi level can be too high.", "The remaining notes are on the crystal's structure and ground state.", "Few compounds of Pa have been made, so a missing competing phase is likelier than usual.", "A partly filled 5f shell has several states in r²SCAN, and a calculation can end in one that is up to 0.1 eV per atom above the lowest, with another gap and another ranking of the magnetic orders. In our tests, r²SCAN's volumes for metals with moments on uranium, plutonium or americium ran from 6% too small to 15% too large.", "DFT can miss strong correlation in the 5f bands of protactinium and plutonium, so the real states at the Fermi level may be quite different.", "r²SCAN can give a metal moments that are too large, or that the real one lacks, and can choose the wrong order."], "caution": "The crystal's structure or ground state is in some doubt; see the notes after the results.", "structure": {"cell": {"a": 6.31, "c": 4.479}, "sites": [["Pa", "1a", 0, 0, 0], ["Pu", "1d", "1/3", "2/3", 0.5], ["Ga", "3j", 0.518, 0.482, 0], ["Ga", "3k", 0.811, 0.189, 0.5]], "relaxed_in": "r²SCAN", "starting_structure": "a calculated one from the Open Quantum Materials Database"}, "values": {"filled_shells": {"Pa 6d": {"electrons_per_atom": 3.2, "centre_eV": -2.81, "lower_mark_eV": -6.8, "upper_mark_eV": -0.6}, "Pa 5f": {"electrons_per_atom": 1.6, "centre_eV": -0.7, "lower_mark_eV": -2.9, "upper_mark_eV": -0.1}, "Pu 6d": {"electrons_per_atom": 2.7, "centre_eV": -3.05, "lower_mark_eV": -7.4, "upper_mark_eV": -0.6}, "Pu 5f": {"electrons_per_atom": 5.4, "centre_eV": -0.86, "lower_mark_eV": -1.7, "upper_mark_eV": -0.2}, "Ga 4s": {"electrons_per_atom": 1.0, "centre_eV": -6.05, "lower_mark_eV": -9.9, "upper_mark_eV": -2.4}, "Ga 4p": {"electrons_per_atom": 1.8, "centre_eV": -3.22, "lower_mark_eV": -8.3, "upper_mark_eV": -0.7}}, "states_at_the_fermi_level_per_eV_per_atom": 0.56, "mean_states_per_eV_per_atom_in_ranges_from_the_fermi_level": {"−1.5 to 0 eV": 0.92, "−0.3 to 0 eV": 0.93, "0 to 0.3 eV": 0.51, "0 to 1.5 eV": 1.13}, "shares_at_the_fermi_level_percent": {"Pu 5f": 31, "Pa 5f": 29, "Ga 4p": 23, "Pu 6d": 7, "Pa 6d": 6, "Ga 4s": 3, "the rest": 1}, "states_at_the_fermi_level_per_eV_per_atom_of_its_element": {"Pa 6d": 0.29, "Pa 5f": 1.29, "Pu 6d": 0.31, "Pu 5f": 1.38, "Ga 4s": 0.02, "Ga 4p": 0.17}}, "ground_state": {"method": "r²SCAN", "program": "our DFT code", "energy_above_hull_meV_per_atom": 0, "magnetic_order": "ferrimagnetic"}, "notes_on_the_results": {"notes": ["Within 1.5 eV of the Fermi level the density of states, per eV and atom and averaged over about 0.1 eV, is highest (1.84) at +0.65 eV. Within 1.5 eV of the Fermi level it is lowest (0.44) at +0.10 eV.", "The remaining notes are on the crystal's structure and ground state.", "The ground state's moments on protactinium and plutonium are the spins alone, without the orbital moments that spin–orbit coupling brings. The real moments on protactinium and plutonium, and their order, may be quite different, and in many such metals they vanish.", "Spin–orbit coupling takes the ground state's density of states at the Fermi level from 0.56 to 0.83 per eV per atom. So large a change may come from a sharp peak, and is then unreliable."]}, "run_times": {"this_property": ["Our DFT code, r²SCAN single point with density of states (8 atoms, 392 k-points, 2,160-point k-mesh for the density of states, spin-polarised): 53 s on 16 vCPUs (Intel Xeon)."]}}